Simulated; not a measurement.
{"formula": "La3IrC4", "space_group": "C2/m", "property": "orbital make-up of the electronic states", "method": {"name": "r²SCAN, with Löwdin's projections of the states", "program": "our DFT code", "known_error": "In our tests on 61 crystals, our DFT code and VASP agreed within 0.05 eV on a centre and 1 point on a share nine times in ten, but another choice of orbitals often changes a share by 10 to 60% of itself, and typically moves a centre by 0.1 eV, or by 0.3 for an early metal's d and 0.7 for a metal's p."}, "notes": ["Our DFT code projects the states on free atoms' orbitals, made orthogonal by Löwdin's method, and our own script averages over energy, so counts and shares are approximate.", "A shell's centre is the mean energy of the middle 80% of its filled states, over all its element's atoms, and its marks are the means around their 10% and 90% points. Its count includes its share of the bonds, so a formally empty shell has one too.", "Energies are from the Fermi level, and states are counted down to −12 eV, or −17 for La 5d and C 2p. A shell may have gaps between its marks, so its centre is a mean and needn't be a level. Weight in a distant band can pull a mark far out, and the centre too.", "Densities of states are of both spins, and are converged to about 5%, except beside narrow peaks and in dips. Those at the Fermi level are averaged over about 0.1 eV, so beside a steep edge they take in its tail.", "The rest of the states lies in shells that aren't named, such as most elements' outer s, or in no orbital, as between the atoms. Most metals' empty p shells aren't projected on, so their neighbours' counts and shares take in part of that weight.", "The d shell of La is wide enough to take in part of the neighbours' states, so its weight in the filled states and at the Fermi level can be too high.", "The f shell of La is empty in the free atom, so its count is mixed in from other states, and its weight in the filled states and at the Fermi level depends much on the projection.", "These states are calculated without spin–orbit coupling, which would split Ir 5d."], "values": {"filled_shells": {"La 5d": {"electrons_per_atom": 2.0, "centre_eV": -2.87, "lower_mark_eV": -7.1, "upper_mark_eV": -0.4}, "La 4f": {"electrons_per_atom": 0.2, "centre_eV": -2.5, "lower_mark_eV": -5.6, "upper_mark_eV": -0.3}, "Ir 5d": {"electrons_per_atom": 7.7, "centre_eV": -3.42, "lower_mark_eV": -6.6, "upper_mark_eV": -2.2}, "C 2p": {"electrons_per_atom": 3.1, "centre_eV": -4.95, "lower_mark_eV": -10.1, "upper_mark_eV": -2.0}}, "states_at_the_fermi_level_per_eV_per_atom": 0.2, "mean_states_per_eV_per_atom_in_ranges_from_the_fermi_level": {"−1.5 to 0 eV": 0.33, "−0.3 to 0 eV": 0.27, "0 to 0.3 eV": 0.25, "0 to 1.5 eV": 0.55}, "shares_at_the_fermi_level_percent": {"La 5d": 60, "C 2p": 16, "La 4f": 9, "Ir 5d": 5, "the rest": 9}, "states_at_the_fermi_level_per_eV_per_atom_of_its_element": {"La 5d": 0.32, "La 4f": 0.047, "Ir 5d": 0.084, "C 2p": 0.065}}, "structure": {"cell": {"a": 16.858, "b": 3.888, "c": 4.457, "beta": 98.9}, "sites": [["La", "2a", 0, 0, 0], ["La", "4i", 0.1752, 0, 0.7126], ["Ir", "2d", 0, 0.5, 0.5], ["C", "4i", 0.3301, 0, 0.7751], ["C", "4i", 0.3993, 0, 0.6685]], "relaxed_in": "r²SCAN", "starting_structure": "a calculated one from the Alexandria database"}, "ground_state": {"method": "r²SCAN", "program": "our DFT code", "energy_above_hull_meV_per_atom": 5, "magnetic_order": "none"}, "notes_on_the_results": {"notes": ["Within 1.5 eV of the Fermi level the density of states, per eV and atom and averaged over about 0.1 eV, is highest (0.95) at the upper end of that range. Within 1.5 eV of the Fermi level it is lowest (0.051) at the lower end of that range.", "The remaining notes are on the crystal's structure and ground state.", "The crystal's relaxation began in space group P-1 with 8 atoms in the primitive cell, and ended within 0.03 Å of the higher symmetry of space group C2/m."]}, "run_times": {"this_property": ["Our DFT code, r²SCAN single point with density of states (8 atoms, 360 k-points, 2,040-point k-mesh for the density of states): 52 s on 16 vCPUs (AMD EPYC)."]}}